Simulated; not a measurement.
{"material": "amorphous SiO₂/largely crystalline HfO₂ with an oxide layer of 75% Mg and 25% Pr", "family": "dipole layers between amorphous silica and largely crystalline hafnia", "design": {"dopant": "Mg", "codopant": "Pr", "share": 25}, "added_cations_1e14_per_cm2": {"Mg": 5.44, "Pr": 1.81}, "method": "Learned potentials made this structure. NEP89 quenched the two films, and PET-MAD relaxed them, and then, with every mass set to 25 u, melted the middle of the stack at 5000 K, held it at 3200 K for 4.5 ps, cooled it to 1400 K in 9 ps and then to 100 K, and relaxed it. r²SCAN in our DFT code at 500 eV (PAW, Γ point, dipole correction) then relaxed it for up to 12 steps, towards 0.12 eV/Å. Atoms tagged 0 stayed where the potentials put them, and those tagged 2 moved as one body. The undoped stacks' and crystalline oxides' values were calculated beforehand in our DFT code, with the same PAW files. A threshold shift is the vacuum step of a blank, which is the same stack with a layer of HfO₂, less this stack's. The learned potential is poor for open 4f shells, so it melted La in place of Pr, and only the DFT relaxation tells the two apart. There Pr is trivalent, with its 4f electrons held in the core, so their levels are left out of the gap.", "check_against_measurements": "This method missed its check: for six elements, differences between mean shifts were 0.32 V off, where 0.25 was allowed and predicting no change gives 0.44. That supports a large change's direction, and not its size. The other quantities are unchecked. No measured shift was compared for Pr.", "limits": "There is no silicon channel, gate metal or fixed charge, and the layer was put at the interface by hand. The potentials have no explicit long-range electrostatics. PET-MAD's energies favour large dipoles more than r²SCAN's do, so it probably exaggerates differences between layers. The slab's free faces can set its gap. The melt's height is fixed by an assumed volume for each oxide, which the added thickness mostly repeats.", "note": "This is one small glass. Its step scatters from glass to glass by 0.6 to 1.2 V, depending on the layer, so only the mean of many is a prediction. A state's shares are as our DFT code divides it among the atoms, and another division would give other shares.", "caution": "Some of these results are doubtful; see the notes after them.", "zero_of_the_shifts": "The blank only adds HfO₂ to HfO₂, which should shift nothing, yet its vacuum step lies 0.26 ± 0.05 V from that of the stack with no layer, for an unknown cause. So the zero of these shifts is unsure by about that much, and those from the blank were mostly more negative than the measured ones.", "threshold_shift_of_all_cells_V": {"mean": -0.412, "standard_error": 0.072, "cells": 128, "mean_from_the_stack_with_no_layer": -0.147}, "r2SCAN": {"vacuum_step_hafnia_less_silica_eV": -1.037, "slab_gap_eV": 4.089, "highest_filled_state_shares": {"Si": 0.01, "O": 0.95, "Hf": 0.03, "Pr": 0.01, "Mg": 0.01}, "lowest_empty_state_shares": {"Si": 0.06, "O": 0.55, "Hf": 0.07, "Pr": 0.15, "Mg": 0.18}, "threshold_shift_V": -0.336, "largest_force_left_eV_per_angstrom": 0.078, "dopants": {"Mg": {"effective_coordination_number": 3.76, "oxygen_bond_angstrom": 1.982, "share_of_its_oxygens_on_Si": 0.56, "share_of_its_oxygens_on_Hf": 0.5}, "Pr": {"effective_coordination_number": 5.31, "oxygen_bond_angstrom": 2.413, "share_of_its_oxygens_on_Si": 0.33, "share_of_its_oxygens_on_Hf": 0.67}}, "Si_O_Si_bridges": 41, "oxygens_on_one_Si": 14, "O_O_bonds": 0}, "structure_from_the_learned_potentials": {"cell_angstrom": [10.5, 10.5, 28.0], "elements": "Si Si Si O Si O Si O O O O Si Si Si Si O O Si O Si Si O O Si O Si O O Si O O Si O Si O Si Si O Si Si Si O O O O O O O O Si O O O O Si O O O O O O O O O O O O O O O O O O Hf Hf O O O O O O O O O Hf O O O O O O O O Hf O O O Hf O Hf O O Hf O Hf Hf Hf O O O Hf O O Hf Hf O O Hf O O Hf Hf O O O Hf Hf O O Hf Hf O Hf O O O O Hf Hf O O Hf O O Pr Mg Mg Mg O Mg O O Mg O O Pr Mg O O O O", "tags": "10111100011101110101110110100110100001000111000001010100100100000101011121111211211122212221211122121122112222222211222211212111121121211212122111111111111111111", "positions_angstrom": [[4.189, 8.385, 12.956], [4.583, 10.281, 6.114], [4.468, 6.275, 10.536], [3.391, 0.57, 9.96], [6.852, 7.466, 14.601], [8.083, 3.969, 10.109], [7.96, 3.932, 8.5], [3.571, 0.845, 5.357], [2.392, 4.998, 7.619], [1.548, 2.826, 12.809], [5.73, 6.814, 9.676], [10.142, 6.121, 11.883], [2.43, 1.911, 5.874], [3.904, 0.745, 15.569], [4.18, 3.215, 10.352], [5.172, 1.561, 14.938], [4.439, 0.126, 7.717], [1.315, 3.674, 11.469], [9.932, 1.533, 7.373], [8.915, 3.533, 11.415], [9.499, 8.709, 13.311], [4.278, 7.12, 11.901], [4.771, 2.489, 8.895], [4.613, 0.441, 11.097], [4.782, 4.658, 10.768], [3.667, 1.329, 8.519], [3.111, 6.441, 9.714], [2.744, 3.464, 5.445], [8.448, 7.494, 6.671], [10.364, 7.353, 12.917], [6.874, 5.85, 14.69], [3.612, 7.319, 6.402], [2.844, 8.281, 13.854], [7.721, 10.218, 5.933], [0.664, 5.128, 5.753], [2.115, 6.365, 8.45], [6.062, 6.389, 8.14], [8.189, 2.453, 12.34], [2.249, 4.91, 5.994], [8.604, 1.15, 8.227], [9.87, 1.815, 5.769], [2.548, 3.412, 10.402], [10.27, 9.418, 14.585], [9.396, 6.771, 10.59], [9.361, 3.34, 5.432], [0.924, 1.578, 5.304], [7.606, 2.42, 8.042], [9.434, 7.773, 7.949], [8.337, 8.736, 5.631], [10.206, 7.485, 9.334], [4.711, 6.505, 7.28], [4.49, 2.113, 11.615], [7.852, 10.403, 7.546], [9.296, 9.859, 12.165], [9.651, 4.77, 6.175], [9.295, 4.494, 7.748], [0.643, 6.221, 8.974], [6.132, 10.405, 5.588], [3.072, 6.178, 5.345], [1.067, 5.298, 11.731], [4.128, 8.732, 5.815], [7.008, 7.414, 7.365], [8.808, 6.131, 5.841], [6.715, 4.896, 8.13], [2.352, 7.602, 7.411], [0.507, 8.756, 9.815], [8.712, 0.802, 5.19], [4.128, 9.867, 12.234], [2.51, 1.845, 7.501], [8.967, 0.839, 9.769], [9.13, 4.894, 12.398], [10.406, 3.132, 10.85], [8.673, 1.77, 22.737], [3.199, 6.914, 18.62], [8.346, 0.139, 18.617], [7.304, 8.772, 18.655], [4.314, 9.74, 16.018], [8.643, 3.521, 20.782], [8.038, 8.147, 13.71], [9.309, 4.025, 16.977], [0.988, 8.756, 22.81], [1.992, 8.676, 18.94], [7.24, 5.418, 18.54], [1.385, 3.184, 17.055], [4.797, 5.258, 21.267], [8.676, 8.762, 22.746], [8.64, 0.009, 20.79], [1.9, 5.182, 18.814], [5.917, 3.512, 20.97], [3.427, 1.763, 22.749], [8.646, 7.02, 20.781], [4.539, 5.446, 19.208], [0.673, 7.014, 20.981], [2.991, 3.456, 18.473], [7.361, 0.343, 16.683], [9.762, 5.27, 19.155], [3.428, 8.753, 22.737], [7.387, 7.011, 22.363], [2.233, 1.593, 19.027], [10.053, 5.266, 21.268], [5.213, 0.242, 18.338], [9.752, 7.006, 17.189], [7.381, 3.516, 22.363], [3.394, 6.992, 20.789], [8.451, 7.061, 18.721], [3.185, 10.409, 18.521], [10.053, 8.761, 21.28], [3.387, 0.015, 20.792], [3.388, 3.502, 20.783], [3.426, 5.249, 22.743], [10.053, 1.764, 21.275], [0.986, 1.764, 22.805], [0.983, 5.264, 22.801], [7.384, 0.013, 22.371], [5.696, 8.894, 17.343], [7.014, 8.046, 16.092], [0.665, 3.514, 20.984], [2.138, 0.01, 22.38], [6.237, 8.759, 22.794], [0.666, 0.011, 20.997], [8.4, 3.598, 18.684], [5.505, 5.011, 17.458], [6.232, 5.262, 22.792], [1.805, 10.131, 16.833], [8.673, 5.27, 22.734], [0.462, 5.23, 17.328], [5.888, 1.786, 17.119], [2.661, 0.979, 14.53], [6.712, 3.581, 16.504], [2.136, 7.006, 22.374], [0.554, 8.662, 17.571], [1.798, 7.001, 16.926], [4.796, 1.763, 21.273], [9.792, 8.72, 19.184], [6.234, 1.769, 22.796], [9.742, 1.865, 19.105], [4.47, 8.568, 19.057], [4.804, 8.757, 21.27], [1.32, 3.047, 14.904], [5.912, 0.013, 20.986], [9.869, 10.433, 17.303], [2.137, 3.51, 22.372], [5.919, 7.008, 20.972], [3.612, 4.694, 16.855], [3.049, 6.042, 15.018], [10.345, 10.276, 10.571], [0.646, 1.467, 17.768], [3.891, 2.394, 13.506], [4.725, 7.001, 17.075], [1.76, 9.693, 14.755], [7.279, 1.904, 18.714], [10.024, 2.083, 15.029], [7.839, 0.695, 11.428], [5.457, 8.053, 13.923], [3.171, 3.915, 14.407], [8.348, 4.001, 14.819], [9.146, 0.356, 15.537], [3.672, 1.569, 16.952], [0.683, 4.925, 15.197], [5.013, 3.157, 18.403], [6.124, 0.221, 10.777]]}, "structure_after_r2SCAN": {"cell_angstrom": [10.5, 10.5, 28.0], "elements": "Si Si Si O Si O Si O O O O Si Si Si Si O O Si O Si Si O O Si O Si O O Si O O Si O Si O Si Si O Si Si Si O O O O O O O O Si O O O O Si O O O O O O O O O O O O O O O O O O Hf Hf O O O O O O O O O Hf O O O O O O O O Hf O O O Hf O Hf O O Hf O Hf Hf Hf O O O Hf O O Hf Hf O O Hf O O Hf Hf O O O Hf Hf O O Hf Hf O Hf O O O O Hf Hf O O Hf O O Pr Mg Mg Mg O Mg O O Mg O O Pr Mg O O O O", "tags": "10111100011101110101110110100110100001000111000001010100100100000101011121111211211122212221211122121122112222222211222211212111121121211212122111111111111111111", "positions_angstrom": [[4.298, 8.453, 12.901], [4.583, 10.281, 6.114], [4.483, 6.306, 10.524], [3.42, 0.579, 9.964], [6.984, 7.561, 14.511], [8.001, 3.992, 10.11], [7.96, 3.932, 8.5], [3.571, 0.845, 5.357], [2.392, 4.998, 7.619], [1.301, 2.937, 12.676], [5.739, 6.85, 9.663], [10.155, 6.201, 11.844], [2.43, 1.911, 5.874], [4.02, 0.906, 15.319], [4.19, 3.264, 10.305], [5.325, 1.705, 14.725], [4.439, 0.126, 7.717], [1.281, 3.797, 11.34], [9.932, 1.533, 7.373], [8.957, 3.594, 11.333], [9.586, 8.825, 13.277], [4.321, 7.143, 11.895], [4.771, 2.489, 8.895], [4.71, 0.508, 11.037], [4.8, 4.693, 10.745], [3.667, 1.329, 8.519], [3.119, 6.455, 9.709], [2.744, 3.464, 5.445], [8.448, 7.494, 6.671], [10.328, 7.399, 12.923], [7.162, 5.984, 14.36], [3.612, 7.319, 6.402], [2.913, 8.413, 13.732], [7.721, 10.218, 5.933], [0.664, 5.128, 5.753], [2.115, 6.365, 8.45], [6.062, 6.389, 8.14], [8.32, 2.496, 12.309], [2.249, 4.91, 5.994], [8.604, 1.15, 8.227], [9.87, 1.815, 5.769], [2.564, 3.464, 10.361], [10.411, 9.514, 14.518], [9.399, 6.872, 10.573], [9.361, 3.34, 5.432], [0.924, 1.578, 5.304], [7.606, 2.42, 8.042], [9.434, 7.773, 7.949], [8.337, 8.736, 5.631], [10.237, 7.524, 9.311], [4.711, 6.505, 7.28], [4.552, 2.166, 11.538], [7.852, 10.403, 7.546], [9.446, 9.949, 12.106], [9.651, 4.77, 6.175], [9.295, 4.494, 7.748], [0.64, 6.23, 8.966], [6.132, 10.405, 5.588], [3.072, 6.178, 5.345], [1.093, 5.424, 11.644], [4.128, 8.732, 5.815], [7.008, 7.414, 7.365], [8.808, 6.131, 5.841], [6.715, 4.896, 8.13], [2.352, 7.602, 7.411], [0.585, 8.779, 9.749], [8.712, 0.802, 5.19], [4.309, 9.915, 12.174], [2.51, 1.845, 7.501], [9.026, 0.861, 9.748], [9.171, 4.946, 12.318], [10.401, 3.323, 10.607], [8.713, 1.986, 22.47], [3.221, 7.129, 18.371], [8.402, 0.325, 18.389], [7.329, 8.996, 18.464], [4.413, 9.904, 15.765], [8.683, 3.737, 20.516], [8.069, 8.501, 13.724], [9.369, 4.217, 16.743], [1.028, 8.972, 22.544], [2.026, 8.889, 18.676], [7.278, 5.607, 18.306], [1.449, 3.418, 16.848], [4.838, 5.474, 21.0], [8.717, 8.978, 22.48], [8.68, 0.225, 20.524], [1.953, 5.402, 18.565], [5.957, 3.727, 20.704], [3.467, 1.978, 22.482], [8.686, 7.236, 20.514], [4.547, 5.625, 18.94], [0.713, 7.23, 20.715], [3.047, 3.677, 18.235], [7.4, 0.464, 16.453], [9.804, 5.482, 18.889], [3.469, 8.969, 22.47], [7.427, 7.227, 22.096], [2.283, 1.806, 18.756], [10.093, 5.482, 21.001], [5.248, 0.432, 18.097], [9.802, 7.208, 16.923], [7.422, 3.732, 22.096], [3.434, 7.208, 20.522], [8.468, 7.274, 18.424], [3.217, 10.623, 18.269], [10.093, 8.977, 21.013], [3.428, 0.231, 20.525], [3.428, 3.718, 20.516], [3.467, 5.465, 22.476], [10.094, 1.98, 21.008], [1.026, 1.98, 22.538], [1.024, 5.48, 22.534], [7.425, 0.229, 22.104], [5.742, 9.062, 17.136], [7.105, 7.962, 16.079], [0.705, 3.73, 20.718], [2.178, 0.225, 22.114], [6.278, 8.975, 22.528], [0.706, 0.227, 20.73], [8.44, 3.798, 18.439], [5.552, 5.207, 17.223], [6.272, 5.478, 22.526], [1.87, 10.342, 16.584], [8.714, 5.486, 22.467], [0.504, 5.43, 17.102], [5.953, 1.972, 16.904], [2.804, 1.154, 14.26], [6.768, 3.766, 16.265], [2.177, 7.222, 22.107], [0.59, 8.864, 17.3], [1.837, 7.186, 16.68], [4.836, 1.979, 21.006], [9.831, 8.903, 18.912], [6.274, 1.985, 22.529], [9.794, 2.086, 18.845], [4.51, 8.77, 18.8], [4.845, 8.973, 21.004], [1.426, 3.199, 14.699], [5.952, 0.228, 20.72], [9.925, 10.623, 17.093], [2.177, 3.726, 22.105], [5.959, 7.224, 20.705], [3.695, 4.824, 16.555], [2.992, 6.212, 14.805], [10.46, 10.33, 10.491], [0.672, 1.701, 17.482], [4.169, 2.615, 13.395], [4.715, 7.18, 16.83], [1.878, 9.882, 14.585], [7.338, 2.088, 18.463], [10.159, 2.193, 14.953], [7.939, 0.724, 11.405], [5.536, 8.091, 13.893], [3.202, 4.077, 14.041], [8.467, 4.063, 14.616], [9.211, 0.5, 15.337], [3.748, 1.758, 16.669], [0.772, 5.09, 14.964], [5.069, 3.343, 18.172], [6.22, 0.34, 10.68]]}, "notes_on_the_results": {"known_limit": "Where our DFT code holds a lanthanide's 4f shell in the core, it uses pslibrary's PAW files with an added f projector. That projector was set by agreement with VASP, so a repeat in VASP isn't wholly independent. "}, "run_times": ["melt and quench of 2 cells with the learned potential PET-MAD, 64 runs (161 atoms): 2,188 to 4,863 s each on 4 vCPUs (AMD EPYC, Intel Xeon).", "r²SCAN relaxation in our DFT code, 128 runs (161 atoms): 121 to 919 s each on 16 vCPUs (AMD EPYC, Intel Xeon).", "HSE06 single point in our DFT code, 4 runs (161 atoms): 596 to 662 s each on 16 vCPUs (AMD EPYC)."]}